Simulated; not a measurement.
{"formula": "Cu2ZnSiS4", "space_group": "I-42m", "property": "band gap under pressure", "method": {"name": "r²SCAN, from cells of slightly less and more volume with the shape and atoms relaxed, at 0 K", "program": "dft", "known_error": "In our tests of r²SCAN on nine mostly stiff crystals without moments, the gap's dE/d ln V was on average 1.0 eV from the measured one and its dE/dP 7 meV per GPa, though a soft crystal's error per GPa can be many times that."}, "notes": ["The remaining notes are on the crystal's structure and ground state.", "r²SCAN puts Cu's and Ag's filled d levels too high, so such a compound's gap is typically 0.6 to 1.1 eV too narrow, and can close."], "values": {"gap_slope_with_pressure_meV_per_GPa": 58.0, "gap_slope_with_log_volume_eV": -5.12, "least_direct_gap_slope_with_log_volume_eV": -5.12, "hydrostatic_bulk_modulus_GPa": 88.4}, "structure": {"cell": {"a": 5.225, "c": 10.486}, "sites": [["Cu", "4d", 0, 0.5, 0.25], ["Zn", "2a", 0, 0, 0], ["Si", "2b", 0, 0, 0.5], ["S", "8i", 0.2333, 0.2333, 0.3772]], "relaxed_in": "r²SCAN", "starting_structure": "a calculated one from the Alexandria database"}, "ground_state": {"method": "r²SCAN", "program": "dft", "energy_above_hull_meV_per_atom": 0, "band_gap_eV": 1.65, "magnetic_order": "none"}, "notes_on_the_results": {"notes": ["With 2% less and more volume (steps of 0.02 in ln V), and the shape and atoms relaxed, the pressure changes by +1.85 and −1.68 GPa, which is a bulk modulus of 88.4 GPa. Each 1% of volume changes a by 0.33% and c by 0.35%.", "The r²SCAN gap changes by +103 meV when squeezed and by −102 meV when stretched, so dE/d ln V is −5.12 eV and dE/dP is 58.0 meV per GPa.", "The gap stays direct, so the least direct gap has nearly the same slope."]}, "run_times": {"this_property": ["r²SCAN relaxation in a fixed cell, 5 runs (8 atoms, 245 k-points): from 13 s (1 step) to 24 s (3 steps) on 4 vCPUs (AMD EPYC), summing to 84 s.", "r²SCAN single point with band energies, 3 runs (8 atoms, 75 k-points, bands at 40 k-points): 10 to 11 s each on 4 vCPUs (AMD EPYC), summing to 32 s.", "Together these used 7.7 vCPU-minutes."]}}